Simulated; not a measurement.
{"formula": "Ba(PF6)Cl", "space_group": "R3m", "property": "relaxed structure and formation energy", "method": {"name": "r²SCAN", "program": "dft", "known_error": "On oxides and halides in our tests, it missed measured formation enthalpies by 0.07 eV per atom and volumes by 1% on average. Its competing phases and elements may have used any of our builds. Put on one zero, their energies agreed within 0.13 meV per atom in nine of ten, but about one magnetic run in fifty ended in another state."}, "notes": ["The hull is built from a list of measured and predicted phases of these elements, in the same method. Most of those were relaxed by a learned potential and then loosely by DFT, which in a few left the potential's cell as it was.", "A label such as F1 counts that element's sites, in the structure's order.", "The formation energy is relative to bcc Ba, black P (measured enthalpies usually start from red P or else from white P, which lies higher), Cl₂ molecules and F₂ molecules.", "Our list of phases has no other structure of this formula, so none was compared.", "The gap of a halide in r²SCAN is typically 25 to 35% too narrow, by our tests."], "values": {"formation_energy_eV_per_atom": -3.101, "energy_above_hull_meV_per_atom": 5, "cohesive_energy_eV_per_atom": 4.43, "band_gap_eV": 6.22, "gap_is_direct": true, "least_direct_gap_eV": 6.22, "density_g_per_cm3": 3.26, "volume_Å3_per_atom": 18.01, "magnetic_order": "none", "dimensions_of_bonding": 3, "is_polar": true, "nearest_neighbours_Å": {"P–F": 1.61, "Ba–F": 2.73, "Ba–Cl": 3.1}, "neighbours": {"Ba": "6 F (3 at 2.73 and 3 at 2.88 Å) and 3 Cl at 3.10 Å", "P": "6 F (3 at 1.61 and 3 at 1.62 Å)", "Cl": "3 Ba at 3.10 Å", "F1": "1 P at 1.61 Å and 1 Ba at 2.88 Å", "F2": "1 P at 1.62 Å and 1 Ba at 2.73 Å"}, "lowest_mixture_of_other_formulas": [{"formula": "Ba(PF6)2", "space_group": "P1", "share_of_atoms": 0.833, "formation_energy_eV_per_atom": -3.138, "structure_is_by_analogy": true}, {"formula": "BaCl2", "space_group": "Fm-3m", "share_of_atoms": 0.167, "formation_energy_eV_per_atom": -2.951, "structure_is_from": "the Materials Project"}], "energy_above_that_mixture_meV_per_atom": 5}, "structure": {"cell": {"a": 5.358, "c": 19.554}, "sites": [["Ba", "3a", 0, 0, 0], ["P", "3a", 0, 0, 0.1788], ["Cl", "3a", 0, 0, 0.676], ["F", "9b", 0.1415, 0.8585, 0.131], ["F", "9b", 0.1914, 0.8086, 0.8937]], "relaxed_in": "r²SCAN", "before_relaxation": {"source": "a calculated one from the Alexandria database", "space_group": "P1", "cell": {"a": 4.724, "b": 4.784, "c": 7.22, "alpha": 75.69, "beta": 74.42, "gamma": 81.23}, "sites": [["Ba", "1a", 0, 0, 0], ["P", "1a", 0.1468, 0.1499, 0.4311], ["Cl", "1a", 0.6132, 0.6122, 0.9294], ["F", "1a", 0.0177, 0.3923, 0.2554], ["F", "1a", 0.2703, 0.9033, 0.5983], ["F", "1a", 0.3628, 0.3734, 0.4353], ["F", "1a", 0.4037, 0.0266, 0.2517], ["F", "1a", 0.8872, 0.2644, 0.6022], ["F", "1a", 0.9314, 0.9248, 0.4128]]}}, "notes_on_the_results": {"notes": ["DFT reaches this structure both by itself and after a learned potential has taken the relaxation's first steps. No distortion of lower symmetry was looked for, except any that an order of spins or orbitals brings, so the crystal may be unstable against one.", "The crystal's relaxation began in space group P1 with 9 atoms in the primitive cell, and ended within 0.03 Å of the higher symmetry of space group R3m.", "Through its 3 Cl and 6 F, Ba shares a face with 1 P, and corners with 6 Ba and 3 P. Through its 6 F, P shares a face with 1 Ba, and corners with 3 Ba.", "The BaCl₂ in the mixture lies 4 meV per atom below its usual form, which is in space group Pnma (COD 1528836).", "No moments survive from a start with parallel spins.", "The band gap is direct, at Γ."]}, "run_times": {"relaxation_and_ground_state": ["The learned potential PET-MAD, first guess at the structure, which DFT may not use (9 atoms): 18 s on 4 vCPUs (AMD EPYC).", "r²SCAN single point, 2 runs (9 atoms, spin-polarised): 26 s (72 k-points) and 31 s (80 k-points) on 4 vCPUs (Intel Xeon).", "r²SCAN relaxation, 2 runs (9 atoms): 17 s (80 k-points, 8 steps) and 18 s (245 k-points, 2 steps) on 16 vCPUs (Intel Xeon).", "r²SCAN relaxation, 2 runs (9 atoms): 18 s (48 k-points, 2 steps) and 36 s (40 k-points, 11 steps) on 4 vCPUs (Intel Xeon).", "r²SCAN single point with band energies (9 atoms, 80 k-points, bands at 229 k-points): 24 s on 16 vCPUs (Intel Xeon).", "r²SCAN single point with band energies (9 atoms, 80 k-points, bands at 28 k-points): 20 s on 4 vCPUs (Intel Xeon).", "Together these used 26 vCPU-minutes."]}}